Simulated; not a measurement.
{"formula": "NaCaB5O6(OH)6·5H2O", "space_group": "P-1", "property": "relaxed structure and ground state", "method": {"name": "r²SCAN", "program": "dft", "in_general": "The crystal is relaxed with density functional theory in a plane-wave PAW code, using r²SCAN, a meta-GGA functional, with spin. DFT starts from a learned potential's guess (PET-MAD or PET-OMat) where that lies near the starting structure, and from the starting structure too where the guess goes far. A few collinear magnetic orders are tried wherever a moment survives, and the relaxation keeps the starting symmetry unless such an order lowers it. All this is at 0 K, for perfectly ordered crystals, without zero-point energy, spin–orbit coupling, a Hubbard U or long-range dispersion forces."}, "values": {"volume_Å3_per_atom": 8.38, "density_g_per_cm3": 2.01, "formation_energy_eV_per_atom": -1.729, "cohesive_energy_eV_per_atom": 4.72, "band_gap_eV": 5.83, "least_direct_gap_eV": 5.88, "magnetic_order": "none"}, "structure": {"cell": {"a": 6.611, "b": 8.747, "c": 12.76, "alpha": 105.25, "beta": 90.35, "gamma": 108.92}, "sites": [["Na", "2i", 0.2456, 0.4741, 0.001], ["Ca", "2i", 0.3033, 0.1417, 0.5263], ["H", "2i", 0.0294, 0.7871, 0.5524], ["H", "2i", 0.0918, 0.5805, 0.8416], ["H", "2i", 0.0688, 0.0819, 0.7091], ["H", "2i", 0.0983, 0.0994, 0.9191], ["H", "2i", 0.1254, 0.1457, 0.1102], ["H", "2i", 0.1158, 0.3969, 0.3234], ["H", "2i", 0.1324, 0.8212, 0.8166], ["H", "2i", 0.1876, 0.4324, 0.6316], ["H", "2i", 0.2977, 0.0733, 0.7298], ["H", "2i", 0.336, 0.1884, 0.9722], ["H", "2i", 0.2874, 0.5794, 0.478], ["H", "2i", 0.3232, 0.8022, 0.0904], ["H", "2i", 0.3281, 0.7957, 0.9643], ["H", "2i", 0.4327, 0.5337, 0.643], ["H", "2i", 0.3959, 0.3617, 0.803], ["H", "2i", 0.494, 0.4452, 0.179], ["B", "2i", 0.1012, 0.6513, 0.2277], ["B", "2i", 0.2183, 0.7646, 0.4267], ["B", "2i", 0.2128, 0.1894, 0.2751], ["B", "2i", 0.3323, 0.9498, 0.2993], ["B", "2i", 0.427, 0.8236, 0.7705], ["O", "2i", 0.0028, 0.481, 0.8627], ["O", "2i", 0.0613, 0.1128, 0.1734], ["O", "2i", 0.0729, 0.8409, 0.494], ["O", "2i", 0.0906, 0.6274, 0.3295], ["O", "2i", 0.1517, 0.3171, 0.3532], ["O", "2i", 0.1882, 0.1888, 0.9808], ["O", "2i", 0.2095, 0.8006, 0.2091], ["O", "2i", 0.2105, 0.0643, 0.3312], ["O", "2i", 0.2222, 0.1452, 0.7118], ["O", "2i", 0.2404, 0.7616, 0.8168], ["O", "2i", 0.3228, 0.4298, 0.6024], ["O", "2i", 0.3347, 0.7001, 0.492], ["O", "2i", 0.3794, 0.8984, 0.3935], ["O", "2i", 0.3909, 0.7698, 0.0234], ["O", "2i", 0.4324, 0.2634, 0.241], ["O", "2i", 0.4651, 0.9685, 0.7421], ["O", "2i", 0.483, 0.4654, 0.8566]], "relaxed_in": "r²SCAN", "starting_structure": "a measured one from the Crystallography Open Database", "before_relaxation": {"space_group": "P-1", "cell": {"a": 6.678, "b": 8.816, "c": 12.87, "alpha": 104.98, "beta": 90.36, "gamma": 109.05}, "sites": [["Na", "2i", 0.2438, 0.4774, 0.0015], ["Ca", "2i", 0.3042, 0.1422, 0.5256], ["H", "2i", 0.025, 0.807, 0.545], ["H", "2i", 0.078, 0.555, 0.842], ["H", "2i", 0.088, 0.092, 0.718], ["H", "2i", 0.113, 0.12, 0.931], ["H", "2i", 0.122, 0.134, 0.127], ["H", "2i", 0.128, 0.379, 0.331], ["H", "2i", 0.147, 0.811, 0.813], ["H", "2i", 0.229, 0.439, 0.627], ["H", "2i", 0.285, 0.086, 0.73], ["H", "2i", 0.294, 0.192, 0.973], ["H", "2i", 0.302, 0.603, 0.478], ["H", "2i", 0.336, 0.798, 0.078], ["H", "2i", 0.338, 0.809, 0.979], ["H", "2i", 0.418, 0.513, 0.634], ["H", "2i", 0.421, 0.392, 0.816], ["H", "2i", 0.487, 0.445, 0.165], ["B", "2i", 0.1005, 0.6536, 0.23], ["B", "2i", 0.2166, 0.7656, 0.4263], ["B", "2i", 0.2179, 0.1891, 0.276], ["B", "2i", 0.3315, 0.9494, 0.2998], ["B", "2i", 0.4276, 0.8263, 0.7697], ["O", "2i", 0.0025, 0.4776, 0.8597], ["O", "2i", 0.0631, 0.1132, 0.1772], ["O", "2i", 0.0735, 0.842, 0.4932], ["O", "2i", 0.0888, 0.6299, 0.3308], ["O", "2i", 0.1639, 0.3183, 0.3531], ["O", "2i", 0.185, 0.1925, 0.9794], ["O", "2i", 0.2071, 0.8015, 0.211], ["O", "2i", 0.216, 0.065, 0.3323], ["O", "2i", 0.224, 0.1462, 0.7106], ["O", "2i", 0.2405, 0.7617, 0.813], ["O", "2i", 0.3302, 0.4293, 0.6021], ["O", "2i", 0.3317, 0.7008, 0.4915], ["O", "2i", 0.3792, 0.8976, 0.3934], ["O", "2i", 0.3893, 0.7748, 0.0235], ["O", "2i", 0.4333, 0.2591, 0.2398], ["O", "2i", 0.4664, 0.9711, 0.7424], ["O", "2i", 0.487, 0.4707, 0.8586]]}}, "measured": ["Measured at an unlisted temperature: a = 6.678 Å, b = 8.816 Å, c = 12.870 Å, α = 104.98°, β = 90.36° and γ = 109.05° (Ghose et al., American Mineralogist 63, 160, 1978; COD 9000600). The relaxed volume is 2.7% smaller. In the measured cell, the relaxed fractional coordinates put every atom but H within 0.08 Å of its measured place, and every H within 0.30 Å. A measured place of H is often rough, above all where it was found with X-rays, which hardly see H and put it too near the atom that it is bonded to."], "notes_on_the_results": {"notes": ["Relaxed NaCaB₅O₆(OH)₆·5H₂O: space group P-1, 80 atoms in the primitive cell, 8.38 Å³ per atom, 2.01 g/cm³", "Neighbours: Na has 6 O at 2.34 to 2.44 Å [NaO₆ octahedron, angles 83 to 106°]. Ca has 8 O at 2.39 to 2.56 Å [1 more O at 3.31 Å]. H1, H3, H4, H5, H8, H13, H14, H15 and H16 have 1 O at 0.97 to 0.98 Å, and face 1 O at 1.81 to 1.93 Å (O–H···O 154 to 176°). H2, H7, H9, H10 and H12 have 1 O at 0.98 to 1.01 Å, and face 1 O at 1.56 to 1.72 Å (O–H···O 162 to 175°). H6 has 1 O at 0.97 Å, and faces 1 O at 2.06 Å (O–H···O 155°). H11 has 1 O at 0.97 Å, and faces 1 O at 2.31 Å (O–H···O 148°). B1 and B5 have 3 O at 1.35 to 1.38 Å. B2, B3 and B4 have 4 O at 1.45 to 1.50 Å. O1 has 1 H at 0.98 Å, 1 B at 1.38 Å and 2 Na at 2.40 and 2.44 Å. O2, O5 and O10 have 1 H at 0.97 to 1.01 Å and 1 B at 1.38 to 1.49 Å. O3 has 1 H at 0.98 Å, 1 B at 1.49 Å and 2 Ca at 2.50 and 2.56 Å. O4, O7, O15 and O16 have 2 B at 1.35 to 1.50 Å (120 to 123° apart). O6 and O14 have 2 H at 0.97 to 0.99 Å (106 to 109° apart) and 1 Na at 2.34 to 2.39 Å. O8 has 2 B at 1.45 and 1.46 Å (123° apart) and 1 Ca at 2.42 Å. O9 and O11 have 2 H at 0.97 to 0.99 Å (105 to 106° apart) and 1 Ca at 2.41 to 2.42 Å. O12 has 1 H at 0.97 Å, 1 B at 1.46 Å and 1 Ca at 2.39 Å. O13 has 2 B at 1.45 and 1.46 Å (121° apart) and 2 Ca at 2.49 and 2.54 Å. O17 has 2 H at 0.98 Å (106° apart) and 2 Na at 2.38 and 2.43 Å (Na–O–Na 85°). The shortest Na–Na distance is 3.25 Å and Ca–Ca 3.91 Å.", "The strongest bonds, judged by their lengths, form layers, and the shortest contact between those is H–O at 1.68 Å. Between atoms other than H it is O–O at 2.67 Å.", "DFT ends in this structure both from the starting structure and from a learned potential's guess.", "Formation energy: −1.729 eV per atom, from bcc Na (space group Im-3m), fcc Ca (space group Fm-3m), H₂ molecules, α-rhombohedral B (space group R-3m) and O₂ molecules.", "Magnetism: no moments survive from a start with parallel spins.", "Band gap (r²SCAN): 5.83 eV, indirect, from the zone-boundary point k = (0, 0.5, −0.5) to Γ. The least direct gap is 5.88 eV, at Γ. Here k is in the reciprocal axes of the conventional cell."]}, "run_times": {"this_calculation": ["The learned potential PET-MAD, first guess at the structure, which DFT may not use (80 atoms): 41 s on 4 vCPUs (AMD EPYC).", "r²SCAN single point, 2 runs (80 atoms, 18 k-points, spin-polarised): 14 to 24 s each on 16 vCPUs.", "r²SCAN relaxation, 3 runs (80 atoms): from 22 s (18 k-points, 8 steps) to 29 s (12 k-points, 9 steps) on 16 vCPUs, summing to 76 s.", "r²SCAN single point with band energies, 2 runs (80 atoms, 18 k-points): 41 s (bands at 37 k-points) and 57 s (bands at 93 k-points) on 16 vCPUs (Intel Xeon).", "Together these used 59 vCPU-minutes."]}}